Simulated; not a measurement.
{"formula": "Y6P2SeS3", "space_group": "C2/m", "property": "band gap", "method": {"name": "HSE06, without phonons or spin–orbit coupling", "program": "dft", "known_error": "In our tests HSE06 closed several narrow gaps, of up to 0.3 eV, and an optical one of 0.75 eV. A zero can also be false where the real crystal has a lower symmetry."}, "notes": ["The calculation keeps the crystal's symmetry, so it could miss a gap that needs orbitals or charges to order, or atoms to pair."], "structure": {"cell": {"a": 17.312, "b": 3.969, "c": 7.964, "beta": 102.99}, "sites": [["Y", "4i", 0.1696, 0, 0.5786], ["Y", "4i", 0.1716, 0, 0.0957], ["Y", "4i", 0.4961, 0, 0.7353], ["P", "4i", 0.3337, 0, 0.6671], ["Se", "2a", 0, 0, 0], ["S", "2c", 0, 0, 0.5], ["S", "4i", 0.3362, 0, 0.1654]], "relaxed_in": "r²SCAN", "starting_structure": "a calculated one from the Alexandria database"}, "values": {"band_gap_eV": 0.0}, "ground_state": {"method": "r²SCAN", "program": "dft", "energy_above_hull_meV_per_atom": 11, "band_gap_eV": 0.0, "magnetic_order": "none"}, "run_times": {"this_property": ["HSE06 single point with band energies (12 atoms, 64 k-points, bands at 11 k-points): 31 s on 16 vCPUs (AMD EPYC)."]}}